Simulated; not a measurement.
{"formula": "Sc8Ge3Te4Se", "space_group": "R-3m", "property": "Bader charges", "method": {"name": "r²SCAN, with Bader's analysis of the density", "program": "our DFT code", "known_error": "In our tests on over 100 crystals, our DFT code's and VASP's mean charges of an element differed by 0.01 e in the median, and by about 0.3 e at most, in perchlorates, where our DFT code's match a calculation with all the electrons."}, "notes": ["A Bader charge is not an oxidation state: in a salt it's usually smaller, and in an alloy it also counts how the atoms share the space.", "Our own script averages the atoms' charges, and gives any maximum of the density on a bond between two like atoms of a non-metal or metalloid to those atoms.", "Electrons between the atoms, as in an electride, count as an atom's unless the density has a maximum there.", "The values leave out spin–orbit coupling."], "values": {"mean_charges_e": {"Sc": 1.6, "Ge": -1.98, "Te": -1.33, "Se": -1.49}, "mean_basin_volumes_Å3": {"Sc": 12.0, "Ge": 32.1, "Te": 37.2, "Se": 30.7}}, "structure": {"cell": {"a": 8.017, "c": 20.031}, "sites": [["Sc", "6c", 0, 0, 0.2393], ["Sc", "18h", 0.1622, 0.8378, 0.0943], ["Ge", "9d", 0.5, 0, 0.5], ["Te", "3a", 0, 0, 0], ["Te", "9e", 0.5, 0, 0], ["Se", "3b", 0, 0, 0.5]], "relaxed_in": "r²SCAN", "starting_structure": "a calculated one from the Alexandria database"}, "ground_state": {"method": "r²SCAN", "program": "our DFT code", "energy_above_hull_meV_per_atom": 0, "magnetic_order": "none"}, "run_times": {"this_property": ["Our DFT code, r²SCAN single point with Bader charges (16 atoms, 700 k-points): 27 s on 16 vCPUs (AMD EPYC)."]}}